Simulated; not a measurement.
{"formula": "SbSiTe3", "space_group": "R-3", "property": "point defect", "of": {"defect": "Br on Te's site"}, "method": {"name": "r²SCAN+rVV10 supercell at one k-point, searched from several starting structures in PBEsol, corrected for its size, and set against HSE06's band edges", "program": "VASP 6.6.1, with our DFT code for the band edges and the permittivity, and pydefect 0.10.1 for the correction", "known_error": "Twenty donors' levels were 0.15 eV from measured ones on average, but the seven deeper than 0.1 eV were 0.4 off and the worst 1.4; formation energies were 0.5 eV off for Schottky and Frenkel pairs, nearly all in halides, and a like calculation of neutral oxygen vacancies was 0.8 eV off."}, "notes": ["Charges from +1 to −1 were calculated, in a supercell of 50 atoms whose images lie 11.0 Å apart. There, at one mean-value k-point, away from Γ, VASP relaxed eight defect structures with PBEsol, and then, with r²SCAN+rVV10, the best at each charge that the defect held. A relaxation stops, often at its first step in the second functional, once it is predicted to gain under 4 meV more in the first or 8 meV in the second, and that gain is counted. One that runs out of steps may have up to 50 meV left. The size correction (after Kumagai and Oba) uses a static permittivity of 11 to 45 by axis.", "Br₂ is taken as no richer than at 1000 K and 1 bar, and all else is at 0 K.", "Only the nearest neighbours are listed, so longer bonds may be left out.", "The remaining notes are on the crystal's structure and ground state.", "Without spin–orbit coupling, a narrow gap in r²SCAN+rVV10 of a compound of Sb, Te, Hg or Tl can be too wide as well as too narrow.", "With spin–orbit coupling a gap in r²SCAN+rVV10 is usually too narrow, so it needn't be nearer the real one than the gap without."], "caution": "Some of these results are doubtful; see the notes after them.", "values": {"host_band_gap_eV": 0.92, "stable_charges": null, "transition_levels": [{"charges": "+1/0", "above_valence_band_eV": null, "below_conduction_band_eV": null}, {"charges": "0/-1", "above_valence_band_eV": null, "below_conduction_band_eV": null}], "formation_energy_with_fermi_level_at_valence_band_top_eV": {"+1": 0.38, "0": null, "-1": 1.91}, "formation_energy_with_fermi_level_in_mid_gap_eV": null, "growth_for_these_energies": {"favours_the_defect": "most", "chemical_potentials_from_elements_at_0_K_eV": {"Br": -1.11, "Te": -0.23}, "in_equilibrium_with": ["elemental Sb", "elemental Si", "solid SiBr₄ from the Materials Project"]}, "unpaired_electrons": {"+1": 0, "0": 1, "-1": 0}}, "structure": {"cell": {"a": 7.204, "c": 21.642}, "sites": [["Sb", "6c", 0, 0, 0.1666], ["Si", "6c", 0, 0, 0.4468], ["Te", "18f", -0.0001, 0.3321, 0.5904]], "relaxed_in": "r²SCAN+rVV10", "starting_structure": "a calculated one from the Open Quantum Materials Database"}, "ground_state": {"method": "r²SCAN+rVV10", "program": "our DFT code", "energy_above_hull_meV_per_atom": 0, "magnetic_order": "none"}, "notes_on_the_results": {"notes": ["Aligned by the mean electrostatic potential, HSE06's valence-band top lies 0.14 eV below r²SCAN+rVV10's, and its conduction-band bottom 0.08 eV above r²SCAN+rVV10's, whose gap is 0.71 eV with the supercell's settings. These values leave out spin–orbit coupling, which narrows the ground state's gap by 0.22 eV. Unless it is said below, a deep level stays put while those edges move, so its depth changes by that edge's shift.", "The charges' crossing (+1/−1) lies 0.77 eV above the valence-band top.", "At a charge of +1, it has 1 Si at 2.31 Å, where Te had 1 Si at 2.52 Å, and lies 0.3 Å off the site. At a charge of −1, it has 2 Sb at 2.85 to 3.00 Å and 1 Si at 2.97 Å, where Te had 1 Si at 2.52 Å and 1 Sb at 3.10 Å, and lies 0.7 Å off the site, and 2 Si atoms have moved 0.8 Å off their sites. At a charge of 0 the defect has the localised electron. 35% of its orbital is on one Sb, with 22% on one Te nearby. The Sb's 5 bonds to Te, of 2.89 to 3.13 Å, change by between −0.08 and +0.40 Å. The Sb moves 0.25 Å relative to those neighbours.", "The following capture's numbers are only for information, and aren't settled, since the energy of one of its two charges isn't. At a charge of 0 the defect can capture a hole from the valence-band top, which frees 0.71 eV. The atoms then move, by 6.3 amu^½ Å in mass-weighted distance, and give 0.44 eV to phonons, so the emission peaks at 0.27 eV. Of that relaxation, 0.06 eV is the correction for the cell's size, mostly for the ions' polarisation beyond it. The motion and its forces are only those within the cell. By the forces that set off that motion, the phonons' mean energy is 12 meV, and so the Huang–Rhys factor is 36. That makes the band 0.17 eV wide at half its height in the cold, and 0.36 eV at 300 K. The two states' parabolas cross 0.04 eV up, which is the classical barrier to capture without light. Any error in HSE06's gap passes into these energies.", "At a charge of 0 the electron is loosely trapped. In our tests such ones came out up to 1.1 eV deeper than in HSE06, so that charge's energy and levels aren't settled. That charge may be the lowest in mid-gap, so the energy there isn't settled.", "These numbers aren't settled, and are only for information. The charges that came out stable are +1, 0 and −1. With the Fermi level at the valence-band top, the formation energy came out at 1.09 eV at a charge of 0. A localised carrier's energy is from an orbital of the distorted cell without it, and moves with its band edge from r²SCAN to HSE06. Counted from the valence-band top, the runs put the level (+1/0) at 0.71 eV and the level (0/−1) at 0.82 eV. In mid-gap the formation energy came out at 0.84 eV."]}, "run_times": {"this_property": ["Our DFT code, r²SCAN single point, 2 runs (10 atoms): 11 s (32 k-points) and 14 s (5×5×5 k-mesh) on 4 vCPUs (Intel Xeon).", "Our DFT code, r²SCAN single point with band energies, 5 runs (10 atoms): from 12 s (4×4×4 k-mesh, bands at 4 k-points) to 41 s (81 k-points, bands at 90 k-points) on 4 vCPUs (Intel Xeon), summing to 1.7 min.", "Our DFT code, HSE06 single point with band energies (10 atoms, 4×4×4 k-mesh, bands at 2 k-points): 79 s on 16 vCPUs (AMD EPYC).", "Our DFT code, r²SCAN DFPT Γ-point phonons, permittivity and Born charges with their ground state (10 atoms, 5×5×5 k-mesh, further k-points of its own for the field's response): 8.8 min on 4 vCPUs (Intel Xeon 6975P-C).", "pydefect, finite-size charge corrections, 18 runs: 2 to 5 s each on 4 vCPUs (AMD EPYC), summing to 41 s.", "Its runs, timed or not, include those on the perfect crystal, and any on an element, but not those behind its hull of competing phases."]}}